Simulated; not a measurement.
{"formula": "Tl3U2PuSe6", "space_group": "C2/m", "property": "magnetic ground state among collinear orders", "method": {"name": "r²SCAN+rVV10", "program": "dft", "known_error": "On compounds of Ce, Yb and the actinides in our tests, it told rightly whether a magnet has a net moment or is an antiferromagnet in 29 of 41, and gave moments to 30 of 43 that have no magnetic order."}, "notes": ["The moments are spins alone, and a site's is that within a sphere whose radius is about 0.4 of its atom's shortest bond.", "A label such as Se1 counts that element's sites, in the structure's order.", "The values with spin–orbit coupling rest on a further run, with no atom moved and the spins started along c. All the others leave it out. A small change in an actinide's spin doesn't show that the coupling matters little.", "A partly filled 5f shell has several states in r²SCAN, and a calculation can end in one that is up to 0.1 eV per atom above the lowest, with another gap and another ranking of the magnetic orders.", "The moments on uranium and plutonium are the spins alone, without the orbital moment, which opposes the spin and is usually as large or larger. The real moments on uranium and plutonium, and their order, may be quite different, or they may vanish. With five 5f electrons plutonium's real moment is about 1 μB at most, and with six it is zero, so a larger spin here doesn't mean a larger real moment.", "r²SCAN puts the filled 5f levels of uranium and plutonium too high and the empty ones too low, so the real gap may be much wider than r²SCAN's."], "caution": "Some of these results are doubtful; see the notes after them.", "values": {"magnetic_order": "ferromagnetic", "kind_of_order_is_decided_in_this_method": false, "net_moment_μB_per_formula_unit": 11.0, "magnetisation_T": 0.36, "site_moments_μB": {"U": 2.56, "Pu": 4.98, "Se1": -0.05, "Se2": -0.05}, "with_spin_orbit": {"sizes_of_spin_moments_μB": {"U": 2.42, "Pu": 4.8}, "net_spin_moment_μB_per_formula_unit": 10.62}, "without_it_on_the_same_k_points": {"sizes_of_spin_moments_μB": {"U": 2.56, "Pu": 4.99}, "net_spin_moment_μB_per_formula_unit": 11.0}, "list_of_orders": [{"order": "spins opposed in none of the Pu–U pairs at 4.21 Å, none of the U–U pairs at 4.22 Å, none of the Pu–U pairs at 4.23 Å and all of the U–U pairs at 8.11 Å", "energy_meV_per_magnetic_atom": -29}, {"order": "parallel spins", "energy_meV_per_magnetic_atom": 0}, {"order": "spins opposed in all of the Pu–U pairs at 4.21 Å, none of the U–U pairs at 4.22 Å, all of the Pu–U pairs at 4.23 Å and all of the U–U pairs at 8.11 Å", "energy_meV_per_magnetic_atom": 12.6}, {"order": "Pu opposed to U (spins opposed in all of the Pu–U pairs at 4.21 Å, none of the U–U pairs at 4.22 Å, all of the Pu–U pairs at 4.23 Å and none of the U–U pairs at 8.11 Å)", "energy_meV_per_magnetic_atom": 57}]}, "structure": {"cell": {"a": 7.325, "b": 12.675, "c": 8.107, "beta": 107.61}, "sites": [["Tl", "2a", 0, 0, 0], ["Tl", "4g", 0, 0.3335, 0], ["U", "4h", 0, 0.1666, 0.5], ["Pu", "2d", 0, 0.5, 0.5], ["Se", "4i", 0.2348, 0, 0.7107], ["Se", "8j", 0.2372, 0.3326, 0.7116]], "relaxed_in": "r²SCAN+rVV10", "starting_structure": "a calculated one from the Alexandria database"}, "ground_state": {"method": "r²SCAN+rVV10", "program": "dft", "energy_above_hull_meV_per_atom": 3}, "notes_on_the_results": {"notes": ["By their coarse meshes of k-points, the list's energies can be several meV off.", "The magnetic order is undecided, since the states that were compared may fill their orbitals differently. The values are for the one that ends lowest.", "This is the lowest state found from 13 collinear starts. The list's distances and energies, per U or Pu atom, are from rougher runs with fewer k-points, on the structure relaxed from parallel spins. With the two compared states relaxed and with the full k-points, the best other state lies 3.9 meV per U or Pu atom higher. The list leaves out further states, from +20 up.", "The rougher runs and the final ones disagree by far more than their k-points explain, so they probably reached different fillings of the orbitals. So the differences from parallel spins in the list aren't couplings of the spins, and the order is in doubt."]}}